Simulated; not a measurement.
{"material": "amorphous SiO₂/largely crystalline HfO₂ with an oxide layer of 50% Al and 50% Sc", "family": "dipole layers between amorphous silica and largely crystalline hafnia", "design": {"dopant": "Sc", "codopant": "Al", "share": 50}, "added_cations_1e14_per_cm2": {"Al": 3.63, "Sc": 3.63}, "method": "Learned potentials made this structure. NEP89 quenched the two films, and PET-MAD relaxed them, and then, with every mass set to 25 u, melted the middle of the stack at 5000 K, held it at 3200 K for 4.5 ps, cooled it to 1400 K in 9 ps and then to 100 K, and relaxed it. r²SCAN at 500 eV (PAW, Γ point, dipole correction) then relaxed it for up to 12 steps, towards 0.12 eV/Å. Atoms tagged 0 stayed where the potentials put them, and those tagged 2 moved as one body. The undoped stacks' and crystalline oxides' values were calculated beforehand in the DFT code, with the same PAW files. A threshold shift is the vacuum step of a blank, which is the same stack with a layer of HfO₂, less this stack's.", "check_against_measurements": "This method missed its check: for six elements, differences between mean shifts were 0.32 V off, where 0.25 was allowed and predicting no change gives 0.44. That supports a large change's direction, and not its size. The other quantities are unchecked. Measured with Al alone, in other stacks: +40 mV for each 10¹⁴/cm² (Suarez-Segovia et al., IEEE Electron Device Letters), and +0.12 V for 0.56 nm of its oxide (Zheng et al., IEEE Transactions on Electron Devices, 2022). Measured with Sc alone, in other stacks: −0.05 V for a whole film of its oxide, with fixed charge taken out (Adachi et al., ECS Transactions 11(4), 157, 2007).", "limits": "There is no silicon channel, gate metal or fixed charge, and the layer was put at the interface by hand. The potentials have no explicit long-range electrostatics. PET-MAD's energies favour large dipoles more than r²SCAN's do, so it probably exaggerates differences between layers. The slab's free faces can set its gap. The melt's height is fixed by an assumed volume for each oxide, which the added thickness mostly repeats.", "note": "This is one small glass. Its step scatters from glass to glass by 0.6 to 1.2 V, depending on the layer, so only the mean of many is a prediction. A state's shares are as the DFT code divides it among the atoms, and another division would give other shares.", "zero_of_the_shifts": "The blank only adds HfO₂ to HfO₂, which should shift nothing, yet its vacuum step lies 0.26 ± 0.05 V from that of the stack with no layer, for an unknown cause. So the zero of these shifts is unsure by about that much, and those from the blank were mostly more negative than the measured ones. This layer's mean shift is negative from the blank and positive from the stack with no layer, so the calculation doesn't show which way it moves a threshold.", "threshold_shift_of_all_cells_V": {"mean": -0.108, "standard_error": 0.071, "cells": 127, "mean_from_the_stack_with_no_layer": 0.156}, "r2SCAN": {"vacuum_step_hafnia_less_silica_eV": -1.687, "slab_gap_eV": 3.979, "highest_filled_state_shares": {"O": 0.93, "Si": 0.01, "Hf": 0.04, "Al": 0.01, "Sc": 0.0}, "lowest_empty_state_shares": {"O": 0.4, "Si": 0.0, "Hf": 0.6, "Al": 0.0, "Sc": 0.0}, "threshold_shift_V": 0.259, "largest_force_left_eV_per_angstrom": 0.114, "dopants": {"Al": {"effective_coordination_number": 4.16, "oxygen_bond_angstrom": 1.786, "share_of_its_oxygens_on_Si": 0.07, "share_of_its_oxygens_on_Hf": 0.73}, "Sc": {"effective_coordination_number": 5.04, "oxygen_bond_angstrom": 2.088, "share_of_its_oxygens_on_Si": 0.47, "share_of_its_oxygens_on_Hf": 0.53}}, "Si_O_Si_bridges": 44, "oxygens_on_one_Si": 9, "O_O_bonds": 0}, "structure_from_the_learned_potentials": {"cell_angstrom": [10.5, 10.5, 29.0], "elements": "O Si Si Si O O O Si O O O Si Si O Si O Si Si Si O Si O O Si O O O Si Si O O O O O Si O O Si O O Si O O O O Si O O Si O O O O Si O Si O O O Si Si O O Si O O O O O O O O O O O O O O O Hf O O O Hf O O O Hf O O Hf O Hf O O O O Hf O O O Hf O O Hf O O Hf Hf Hf O O O Hf O Hf O O O O O Hf Hf Hf Hf O O O Hf Hf O O Hf O O O Hf Hf Hf O Hf O O O O Al O O Al Sc O O Al O Al O O O Sc O O O Sc Sc", "tags": "00111100000110111001000110100110001110100111110011010100111110001101111012212111111212121221211121122221122121122121221212122111122212221121222111111111111111111111", "positions_angstrom": [[3.377, 3.662, 6.067], [4.443, 4.417, 7.051], [7.162, 6.559, 9.238], [5.647, 1.897, 11.34], [7.671, 6.9, 12.428], [1.122, 6.528, 12.588], [4.053, 10.207, 8.516], [3.452, 9.07, 7.513], [10.32, 10.194, 5.881], [0.429, 7.787, 7.164], [9.6, 4.135, 7.379], [3.674, 8.734, 12.279], [4.881, 10.024, 9.874], [0.727, 4.237, 5.423], [2.839, 4.449, 15.264], [4.594, 0.842, 10.746], [0.889, 7.838, 11.643], [1.226, 7.245, 8.512], [0.24, 4.218, 8.497], [3.384, 4.673, 13.552], [5.361, 7.169, 6.995], [0.87, 9.965, 8.336], [9.397, 2.346, 5.39], [8.376, 8.05, 11.53], [0.743, 1.272, 10.192], [4.699, 8.564, 6.609], [7.158, 1.502, 10.88], [9.644, 3.925, 5.792], [10.428, 0.563, 9.011], [2.067, 8.894, 12.037], [9.046, 10.49, 9.648], [4.219, 6.012, 6.928], [7.773, 5.666, 8.023], [6.551, 6.678, 6.003], [0.895, 2.752, 10.87], [5.125, 3.318, 10.841], [10.384, 3.701, 9.961], [0.819, 9.331, 6.836], [3.042, 2.773, 14.908], [2.749, 7.837, 8.351], [1.814, 3.294, 6.27], [8.226, 7.571, 9.954], [5.567, 1.85, 12.955], [4.25, 9.764, 13.381], [5.639, 5.189, 12.853], [4.083, 5.692, 12.5], [6.019, 4.172, 6.658], [0.948, 5.666, 8.609], [7.633, 0.025, 10.399], [6.446, 9.978, 9.44], [9.992, 1.498, 7.757], [9.886, 8.359, 11.972], [1.41, 1.772, 5.86], [3.794, 3.963, 10.167], [2.364, 9.515, 6.385], [7.235, 5.285, 6.513], [3.989, 7.238, 12.821], [2.45, 3.178, 10.577], [0.846, 7.669, 10.036], [0.594, 6.291, 14.155], [7.055, 5.435, 12.01], [4.112, 3.984, 8.576], [5.928, 7.349, 8.523], [10.37, 1.303, 6.176], [6.661, 5.588, 10.43], [9.961, 5.173, 14.167], [1.483, 3.366, 7.868], [7.629, 9.504, 11.691], [4.436, 8.809, 10.836], [7.921, 4.169, 12.367], [3.703, 5.405, 10.945], [8.346, 4.826, 5.397], [1.808, 4.05, 19.42], [3.427, 5.379, 21.793], [10.426, 0.128, 21.79], [8.932, 1.566, 19.882], [6.926, 7.906, 21.602], [2.064, 3.946, 16.714], [0.234, 7.768, 14.77], [3.164, 7.843, 19.475], [5.124, 7.12, 19.979], [8.616, 7.852, 17.747], [2.957, 8.269, 15.427], [10.427, 3.905, 23.178], [1.51, 6.643, 19.933], [8.675, 2.611, 23.55], [8.665, 6.639, 19.95], [1.676, 1.242, 22.072], [3.494, 6.285, 18.093], [5.175, 7.864, 23.558], [3.427, 3.904, 23.175], [6.39, 2.444, 15.277], [5.178, 1.241, 22.072], [6.774, 6.253, 18.184], [5.078, 3.892, 19.164], [8.524, 1.342, 13.538], [3.425, 2.653, 21.589], [0.141, 0.286, 19.338], [7.283, 3.949, 17.602], [1.68, 5.052, 23.609], [3.426, 0.126, 21.786], [8.676, 6.497, 22.089], [1.676, 2.611, 23.543], [3.53, 1.863, 17.788], [5.121, 5.249, 17.729], [8.677, 10.308, 23.606], [10.427, 5.381, 21.797], [6.983, 7.839, 19.478], [10.425, 9.161, 23.185], [1.884, 1.83, 16.382], [3.815, 9.363, 18.46], [5.176, 2.61, 23.544], [10.419, 2.656, 21.591], [8.295, 9.758, 17.506], [5.177, 5.05, 23.608], [10.32, 7.832, 19.222], [10.417, 7.908, 21.603], [8.674, 7.865, 23.564], [1.716, 1.446, 20.049], [6.925, 2.654, 21.59], [0.39, 2.011, 18.01], [8.676, 1.244, 22.075], [6.974, 2.604, 19.396], [5.178, 6.493, 22.086], [6.928, 3.903, 23.177], [5.225, 1.404, 19.836], [1.026, 7.526, 17.543], [8.41, 4.016, 19.816], [4.897, 0.264, 17.744], [3.426, 9.16, 23.181], [6.928, 5.38, 21.794], [1.678, 10.306, 23.603], [10.375, 3.326, 19.483], [5.175, 10.306, 23.604], [1.674, 7.865, 23.556], [8.678, 5.052, 23.61], [1.229, 8.904, 16.022], [3.332, 2.761, 19.535], [6.926, 9.159, 23.184], [9.018, 9.435, 19.641], [1.676, 6.494, 22.086], [6.927, 0.126, 21.79], [3.424, 7.904, 21.601], [1.333, 9.202, 19.68], [0.64, 0.54, 15.268], [8.31, 5.301, 18.559], [1.81, 5.733, 15.146], [5.457, 10.258, 15.83], [9.476, 0.95, 14.966], [1.526, 5.541, 17.857], [7.153, 1.37, 17.735], [10.067, 5.026, 18.239], [3.949, 9.644, 15.106], [6.472, 9.453, 18.446], [7.643, 2.637, 16.482], [9.187, 2.577, 15.67], [0.423, 2.848, 12.378], [10.368, 9.931, 17.528], [5.008, 3.359, 14.17], [2.92, 0.124, 16.212], [4.442, 4.734, 15.864], [8.255, 10.319, 15.592], [9.36, 3.425, 13.453], [6.773, 0.686, 14.235]]}, "structure_after_r2SCAN": {"cell_angstrom": [10.5, 10.5, 29.0], "elements": "O Si Si Si O O O Si O O O Si Si O Si O Si Si Si O Si O O Si O O O Si Si O O O O O Si O O Si O O Si O O O O Si O O Si O O O O Si O Si O O O Si Si O O Si O O O O O O O O O O O O O O O Hf O O O Hf O O O Hf O O Hf O Hf O O O O Hf O O O Hf O O Hf O O Hf Hf Hf O O O Hf O Hf O O O O O Hf Hf Hf Hf O O O Hf Hf O O Hf O O O Hf Hf Hf O Hf O O O O Al O O Al Sc O O Al O Al O O O Sc O O O Sc Sc", "tags": "00111100000110111001000110100110001110100111110011010100111110001101111012212111111212121221211121122221122121122121221212122111122212221121222111111111111111111111", "positions_angstrom": [[3.377, 3.662, 6.067], [4.443, 4.417, 7.051], [7.18, 6.582, 9.223], [5.683, 1.921, 11.285], [7.712, 6.964, 12.418], [1.153, 6.549, 12.51], [4.053, 10.207, 8.516], [3.452, 9.07, 7.513], [10.32, 10.194, 5.881], [0.429, 7.787, 7.164], [9.6, 4.135, 7.379], [3.68, 8.774, 12.225], [4.906, 10.032, 9.847], [0.727, 4.237, 5.423], [3.0, 4.49, 15.118], [4.633, 0.867, 10.698], [0.897, 7.884, 11.61], [1.226, 7.245, 8.512], [0.24, 4.218, 8.497], [3.437, 4.681, 13.433], [5.361, 7.169, 6.995], [0.87, 9.965, 8.336], [9.397, 2.346, 5.39], [8.396, 8.11, 11.499], [0.728, 1.281, 10.202], [4.699, 8.564, 6.609], [7.181, 1.552, 10.767], [9.644, 3.925, 5.792], [10.428, 0.563, 9.011], [2.075, 8.945, 11.988], [9.058, 10.463, 9.627], [4.219, 6.012, 6.928], [7.773, 5.666, 8.023], [6.551, 6.678, 6.003], [0.919, 2.765, 10.859], [5.121, 3.356, 10.874], [10.386, 3.703, 9.964], [0.819, 9.331, 6.836], [3.273, 2.797, 14.797], [2.749, 7.837, 8.351], [1.814, 3.294, 6.27], [8.236, 7.612, 9.933], [5.677, 1.84, 12.895], [4.297, 9.823, 13.274], [5.668, 5.296, 12.809], [4.109, 5.748, 12.422], [6.019, 4.172, 6.658], [0.948, 5.666, 8.609], [7.641, 0.053, 10.349], [6.464, 9.977, 9.402], [9.992, 1.498, 7.757], [9.902, 8.424, 11.951], [1.41, 1.772, 5.86], [3.8, 3.987, 10.156], [2.364, 9.515, 6.385], [7.235, 5.285, 6.513], [3.968, 7.278, 12.778], [2.464, 3.196, 10.551], [0.822, 7.695, 10.014], [0.707, 6.347, 14.105], [7.099, 5.502, 12.001], [4.112, 3.984, 8.576], [5.928, 7.349, 8.523], [10.37, 1.303, 6.176], [6.714, 5.61, 10.425], [10.046, 5.263, 14.178], [1.483, 3.366, 7.868], [7.63, 9.559, 11.67], [4.456, 8.812, 10.792], [7.925, 4.23, 12.419], [3.73, 5.456, 10.874], [8.346, 4.826, 5.397], [2.049, 4.172, 19.218], [3.669, 5.521, 21.612], [10.668, 0.27, 21.609], [9.16, 1.698, 19.718], [7.168, 8.048, 21.422], [2.225, 3.983, 16.548], [0.397, 7.844, 14.682], [3.399, 7.943, 19.29], [5.365, 7.232, 19.802], [8.883, 7.957, 17.585], [3.168, 8.318, 15.336], [10.669, 4.047, 22.998], [1.75, 6.755, 19.768], [8.917, 2.753, 23.369], [8.896, 6.754, 19.777], [1.918, 1.383, 21.891], [3.741, 6.37, 17.928], [5.418, 8.005, 23.377], [3.669, 4.045, 22.994], [6.615, 2.539, 15.127], [5.42, 1.382, 21.892], [7.015, 6.366, 17.996], [5.308, 4.009, 18.96], [8.686, 1.407, 13.365], [3.667, 2.794, 21.408], [0.382, 0.397, 19.177], [7.538, 4.06, 17.41], [1.922, 5.193, 23.428], [3.668, 0.267, 21.606], [8.918, 6.639, 21.909], [1.918, 2.753, 23.362], [3.752, 1.953, 17.617], [5.368, 5.355, 17.533], [8.919, 10.45, 23.425], [10.669, 5.523, 21.616], [7.214, 7.946, 19.297], [10.667, 9.302, 23.004], [2.071, 1.881, 16.231], [4.086, 9.491, 18.351], [5.418, 2.752, 23.364], [10.661, 2.798, 21.41], [8.549, 9.848, 17.329], [5.419, 5.192, 23.427], [10.567, 7.934, 19.072], [10.659, 8.05, 21.423], [8.916, 8.007, 23.384], [1.953, 1.58, 19.871], [7.167, 2.796, 21.409], [0.598, 2.117, 17.85], [8.918, 1.386, 21.894], [7.229, 2.726, 19.218], [5.421, 6.634, 21.905], [7.17, 4.045, 22.997], [5.474, 1.527, 19.647], [1.295, 7.649, 17.414], [8.64, 4.152, 19.633], [5.15, 0.382, 17.614], [3.668, 9.301, 23.001], [7.17, 5.521, 21.614], [1.92, 10.448, 23.422], [10.613, 3.455, 19.312], [5.417, 10.448, 23.423], [1.916, 8.006, 23.376], [8.92, 5.194, 23.429], [1.44, 9.001, 15.877], [3.561, 2.88, 19.346], [7.169, 9.3, 23.003], [9.272, 9.559, 19.47], [1.919, 6.636, 21.906], [7.169, 0.268, 21.609], [3.666, 8.046, 21.42], [1.583, 9.322, 19.505], [0.851, 0.599, 15.067], [8.551, 5.421, 18.362], [1.96, 5.797, 15.059], [5.649, 10.345, 15.677], [9.695, 1.002, 14.744], [1.763, 5.647, 17.642], [7.41, 1.479, 17.566], [10.31, 5.163, 18.071], [4.131, 9.713, 15.004], [6.731, 9.555, 18.256], [7.876, 2.729, 16.314], [9.413, 2.625, 15.488], [0.513, 2.905, 12.384], [10.619, 10.048, 17.363], [5.191, 3.428, 14.046], [3.088, 0.164, 16.107], [4.609, 4.802, 15.707], [8.482, 10.39, 15.416], [9.455, 3.522, 13.424], [6.97, 0.739, 14.105]]}, "run_times": ["melt and quench of 2 cells with the learned potential PET-MAD, 64 runs (164 atoms): 2,060 to 5,225 s each on 4 vCPUs (AMD EPYC, Intel Xeon).", "r²SCAN relaxation, 128 runs (164 atoms): 98 to 963 s each on 16 vCPUs (AMD EPYC, Intel Xeon).", "HSE06 single point, 4 runs (164 atoms): 377 to 1,376 s each on 16 vCPUs (AMD EPYC, Intel Xeon)."]}